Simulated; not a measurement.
{"material": "amorphous SiO₂/largely crystalline HfO₂ with an oxide layer of 50% Ca and 50% V", "family": "dipole layers between amorphous silica and largely crystalline hafnia", "design": {"dopant": "V", "codopant": "Ca", "share": 50}, "added_cations_1e14_per_cm2": {"Ca": 3.63, "V": 3.63}, "method": "Learned potentials made this structure. NEP89 quenched the two films, and PET-MAD relaxed them, and then, with every mass set to 25 u, melted the middle of the stack at 5000 K, held it at 3200 K for 4.5 ps, cooled it to 1400 K in 9 ps and then to 100 K, and relaxed it. r²SCAN at 500 eV (PAW, Γ point, dipole correction) then relaxed it for up to 12 steps, towards 0.12 eV/Å. Atoms tagged 0 stayed where the potentials put them, and those tagged 2 moved as one body. The undoped stacks' and crystalline oxides' values were calculated beforehand in the DFT code, with the same PAW files. A threshold shift is the vacuum step of a blank, which is the same stack with a layer of HfO₂, less this stack's.", "check_against_measurements": "This method missed its check: for six elements, differences between mean shifts were 0.32 V off, where 0.25 was allowed and predicting no change gives 0.44. That supports a large change's direction, and not its size. The other quantities are unchecked. No measured shift was compared for Ca. No measured shift was compared for V.", "limits": "There is no silicon channel, gate metal or fixed charge, and the layer was put at the interface by hand. The potentials have no explicit long-range electrostatics. PET-MAD's energies favour large dipoles more than r²SCAN's do, so it probably exaggerates differences between layers. The slab's free faces can set its gap. The melt's height is fixed by an assumed volume for each oxide, which the added thickness mostly repeats.", "note": "This is one small glass. Its step scatters from glass to glass by 0.6 to 1.2 V, depending on the layer, so only the mean of many is a prediction. A state's shares are as the DFT code divides it among the atoms, and another division would give other shares.", "zero_of_the_shifts": "The blank only adds HfO₂ to HfO₂, which should shift nothing, yet its vacuum step lies 0.26 ± 0.05 V from that of the stack with no layer, for an unknown cause. So the zero of these shifts is unsure by about that much, and those from the blank were mostly more negative than the measured ones.", "threshold_shift_of_all_cells_V": {"mean": -0.454, "standard_error": 0.074, "cells": 126, "mean_from_the_stack_with_no_layer": -0.197}, "r2SCAN": {"vacuum_step_hafnia_less_silica_eV": -0.965, "slab_gap_eV": 2.235, "highest_filled_state_shares": {"O": 0.95, "Si": 0.0, "Hf": 0.04, "Ca": 0.01, "V": 0.01}, "lowest_empty_state_shares": {"O": 0.28, "Si": 0.01, "Hf": 0.0, "Ca": 0.01, "V": 0.69}, "threshold_shift_V": -0.715, "largest_force_left_eV_per_angstrom": 0.092, "dopants": {"Ca": {"effective_coordination_number": 4.55, "oxygen_bond_angstrom": 2.34, "share_of_its_oxygens_on_Si": 0.4, "share_of_its_oxygens_on_Hf": 0.4}, "V": {"effective_coordination_number": 3.72, "oxygen_bond_angstrom": 1.707, "share_of_its_oxygens_on_Si": 0.38, "share_of_its_oxygens_on_Hf": 0.31}}, "Si_O_Si_bridges": 43, "oxygens_on_one_Si": 10, "O_O_bonds": 0}, "structure_from_the_learned_potentials": {"cell_angstrom": [10.5, 10.5, 30.0], "elements": "O O Si O O Si O Si Si O O O Si O O O O O O O O O O Si O O O O O Si Si O Si Si O O O O Si O O O O Si Si O Si Si Si O O Si Si O Si O O O Si O O O Si O Si O O Si O O O Si O O Hf O O O Hf O Hf O O O O O O Hf O O Hf O O O O O Hf O Hf O Hf O Hf O Hf Hf O Hf Hf Hf O Hf O O Hf O O Hf O Hf O Hf O O O O O O O O Hf Hf O Hf O O O O Hf O Hf O O O O O O O O O Ca O O Ca O V Ca V O O O O O V Ca V", "tags": "1011100100000111101111000110011001011110001000101000001011010010000110101212212112111221121111211222112222122221212121221122122111121112222112121111111111111111111111", "positions_angstrom": [[6.834, 7.308, 11.642], [4.267, 9.809, 9.101], [2.968, 1.415, 11.593], [9.066, 3.55, 14.057], [1.005, 4.023, 14.574], [1.011, 0.326, 7.053], [6.202, 9.382, 7.18], [7.318, 10.466, 12.165], [4.406, 6.244, 7.522], [1.91, 1.123, 5.952], [3.037, 5.492, 7.913], [6.726, 3.792, 5.492], [10.164, 8.204, 6.941], [1.154, 6.809, 10.307], [8.348, 9.433, 11.455], [3.922, 1.094, 12.774], [8.079, 3.095, 11.87], [7.624, 4.59, 7.911], [2.269, 10.336, 11.005], [8.019, 0.931, 13.304], [3.474, 1.596, 10.026], [1.993, 2.693, 11.874], [8.337, 10.475, 8.171], [10.288, 6.881, 9.482], [7.386, 8.302, 9.219], [1.808, 4.078, 9.698], [6.137, 9.515, 12.845], [5.408, 3.419, 7.774], [9.9, 5.67, 8.476], [3.625, 6.026, 13.168], [6.014, 7.801, 12.95], [10.489, 1.35, 7.759], [3.357, 1.663, 6.479], [1.704, 4.218, 11.326], [8.288, 2.269, 6.839], [0.283, 4.612, 12.12], [2.796, 5.305, 11.967], [9.888, 6.097, 14.323], [7.92, 8.026, 10.714], [9.252, 4.658, 5.989], [2.946, 2.609, 7.76], [0.332, 9.541, 6.328], [4.476, 7.272, 12.486], [2.288, 4.052, 8.088], [7.985, 3.82, 6.52], [8.599, 2.178, 9.475], [7.434, 2.426, 10.567], [4.647, 9.438, 7.559], [2.932, 0.148, 9.498], [0.233, 6.815, 6.306], [1.908, 10.267, 8.278], [6.268, 4.406, 8.764], [8.918, 1.454, 8.077], [4.84, 5.424, 6.156], [10.273, 4.6, 13.671], [10.433, 8.205, 8.555], [2.62, 6.975, 14.056], [6.39, 3.586, 10.126], [7.622, 9.087, 7.834], [9.139, 7.015, 10.613], [4.16, 0.255, 6.706], [5.475, 5.844, 8.731], [7.949, 2.589, 13.387], [4.175, 7.852, 7.312], [10.364, 5.351, 6.944], [8.543, 8.26, 6.781], [1.026, 4.237, 7.087], [10.358, 7.034, 15.631], [9.954, 4.081, 16.988], [4.233, 2.712, 5.562], [6.757, 1.008, 11.026], [5.255, 3.833, 6.178], [6.843, 10.072, 15.782], [6.652, 0.694, 24.447], [4.204, 0.765, 19.323], [6.656, 4.193, 24.457], [1.401, 0.692, 24.448], [8.069, 0.636, 20.702], [2.697, 9.434, 24.079], [10.342, 9.423, 18.838], [4.249, 4.14, 19.276], [9.422, 2.442, 22.688], [5.575, 0.734, 20.888], [8.061, 4.193, 20.622], [5.501, 2.466, 18.995], [9.094, 7.694, 24.5], [6.7, 5.94, 22.496], [9.599, 7.471, 18.934], [5.54, 4.248, 20.852], [6.697, 9.444, 22.49], [1.732, 5.996, 20.344], [0.246, 0.673, 20.818], [2.782, 7.865, 20.139], [5.572, 7.563, 20.79], [6.702, 2.45, 22.494], [2.808, 4.178, 20.695], [6.94, 2.452, 20.388], [1.449, 5.938, 22.496], [2.699, 2.438, 24.081], [6.653, 7.695, 24.449], [6.753, 9.437, 20.401], [5.592, 5.825, 18.79], [7.949, 9.44, 24.074], [4.169, 9.436, 22.688], [0.035, 0.692, 22.974], [7.95, 2.44, 24.078], [8.289, 5.806, 18.71], [7.95, 5.94, 24.081], [2.698, 5.935, 24.083], [0.034, 7.69, 22.975], [3.842, 7.688, 24.506], [9.517, 4.103, 19.123], [3.847, 4.186, 24.508], [4.413, 4.926, 14.0], [5.283, 7.688, 22.978], [0.299, 7.656, 20.747], [4.172, 5.938, 22.695], [9.39, 0.736, 19.227], [1.401, 7.687, 24.451], [0.038, 4.191, 22.978], [0.276, 4.129, 20.794], [1.569, 9.544, 20.208], [9.094, 0.688, 24.499], [9.421, 9.442, 22.682], [6.4, 7.243, 14.356], [3.842, 0.682, 24.501], [1.452, 2.448, 22.494], [2.807, 0.697, 20.827], [9.234, 7.336, 16.732], [3.053, 2.44, 18.872], [4.338, 7.479, 18.786], [5.288, 4.19, 22.982], [0.68, 8.422, 15.285], [1.644, 2.419, 20.401], [0.335, 5.863, 18.905], [4.174, 2.44, 22.694], [1.448, 9.439, 22.492], [9.097, 4.189, 24.501], [5.283, 0.688, 22.976], [3.114, 5.792, 18.802], [6.942, 5.94, 20.322], [1.405, 4.19, 24.456], [8.282, 2.432, 18.815], [9.422, 5.941, 22.692], [0.274, 2.286, 18.883], [3.078, 9.645, 15.024], [5.829, 4.428, 16.292], [2.18, 3.644, 16.945], [3.168, 7.81, 16.916], [6.508, 2.812, 14.106], [7.042, 6.45, 16.384], [4.162, 2.473, 15.454], [1.124, 6.202, 16.284], [2.148, 8.072, 11.633], [4.816, 0.404, 17.183], [0.94, 4.45, 16.297], [2.564, 1.331, 16.833], [5.202, 3.677, 14.99], [8.048, 7.835, 20.19], [2.479, 10.266, 18.54], [7.538, 10.088, 18.454], [5.809, 8.091, 17.278], [5.084, 9.409, 19.236], [6.205, 9.81, 17.251], [5.04, 0.462, 14.532], [2.468, 8.171, 15.452]]}, "structure_after_r2SCAN": {"cell_angstrom": [10.5, 10.5, 30.0], "elements": "O O Si O O Si O Si Si O O O Si O O O O O O O O O O Si O O O O O Si Si O Si Si O O O O Si O O O O Si Si O Si Si Si O O Si Si O Si O O O Si O O O Si O Si O O Si O O O Si O O Hf O O O Hf O Hf O O O O O O Hf O O Hf O O O O O Hf O Hf O Hf O Hf O Hf Hf O Hf Hf Hf O Hf O O Hf O O Hf O Hf O Hf O O O O O O O O Hf Hf O Hf O O O O Hf O Hf O O O O O O O O O Ca O O Ca O V Ca V O O O O O V Ca V", "tags": "1011100100000111101111000110011001011110001000101000001011010010000110101212212112111221121111211222112222122221212121221122122111121112222112121111111111111111111111", "positions_angstrom": [[6.78, 7.16, 11.522], [4.267, 9.809, 9.101], [3.006, 1.321, 11.579], [9.174, 3.254, 14.0], [1.071, 3.982, 14.484], [1.011, 0.326, 7.053], [6.202, 9.382, 7.18], [7.236, 10.337, 12.104], [4.406, 6.244, 7.522], [1.91, 1.123, 5.952], [3.037, 5.492, 7.913], [6.726, 3.792, 5.492], [10.164, 8.204, 6.941], [1.14, 6.856, 10.338], [8.315, 9.317, 11.466], [4.053, 1.084, 12.697], [7.927, 3.007, 11.919], [7.624, 4.59, 7.911], [2.317, 10.265, 11.022], [7.93, 0.78, 13.256], [3.46, 1.56, 10.006], [1.92, 2.502, 11.85], [8.337, 10.475, 8.171], [10.288, 6.881, 9.482], [7.386, 8.302, 9.219], [1.745, 3.976, 9.65], [6.052, 9.336, 12.722], [5.408, 3.419, 7.774], [9.9, 5.67, 8.476], [3.656, 5.725, 13.008], [5.971, 7.611, 12.845], [10.489, 1.35, 7.759], [3.357, 1.663, 6.479], [1.672, 4.016, 11.268], [8.288, 2.269, 6.839], [0.257, 4.433, 12.025], [2.841, 5.039, 11.799], [9.774, 5.882, 14.154], [7.899, 7.934, 10.69], [9.252, 4.658, 5.989], [2.946, 2.609, 7.76], [0.332, 9.541, 6.328], [4.44, 7.052, 12.409], [2.288, 4.052, 8.088], [7.985, 3.82, 6.52], [8.599, 2.178, 9.475], [7.393, 2.362, 10.554], [4.647, 9.438, 7.559], [2.925, 0.108, 9.501], [0.233, 6.815, 6.306], [1.908, 10.267, 8.278], [6.268, 4.406, 8.764], [8.918, 1.454, 8.077], [4.84, 5.424, 6.156], [10.275, 4.402, 13.579], [10.433, 8.205, 8.555], [2.58, 6.514, 13.941], [6.375, 3.544, 10.101], [7.622, 9.087, 7.834], [9.118, 6.936, 10.587], [4.16, 0.255, 6.706], [5.475, 5.844, 8.731], [7.915, 2.421, 13.414], [4.175, 7.852, 7.312], [10.364, 5.351, 6.944], [8.543, 8.26, 6.781], [1.026, 4.237, 7.087], [10.26, 6.95, 15.337], [9.993, 3.829, 16.704], [4.233, 2.712, 5.562], [6.745, 0.904, 10.948], [5.255, 3.833, 6.178], [6.963, 9.664, 15.436], [6.7, 0.355, 24.098], [4.288, 0.454, 18.887], [6.703, 3.854, 24.108], [1.448, 0.352, 24.098], [8.128, 0.295, 20.388], [2.744, 9.095, 23.729], [10.431, 9.092, 18.498], [4.346, 3.839, 18.849], [9.47, 2.102, 22.339], [5.626, 0.425, 20.515], [8.118, 3.857, 20.3], [5.597, 2.14, 18.605], [9.141, 7.354, 24.15], [6.748, 5.601, 22.146], [9.669, 7.156, 18.636], [5.589, 3.904, 20.48], [6.744, 9.104, 22.141], [1.83, 5.693, 19.998], [0.309, 0.361, 20.474], [2.845, 7.578, 19.808], [5.622, 7.234, 20.445], [6.749, 2.111, 22.144], [2.877, 3.859, 20.286], [6.986, 2.114, 20.05], [1.496, 5.598, 22.146], [2.746, 2.098, 23.732], [6.7, 7.356, 24.1], [6.816, 9.123, 20.075], [5.72, 5.525, 18.47], [7.996, 9.101, 23.725], [4.216, 9.097, 22.339], [0.082, 0.352, 22.625], [7.997, 2.1, 23.729], [8.391, 5.468, 18.402], [7.997, 5.601, 23.731], [2.745, 5.596, 23.734], [0.082, 7.351, 22.625], [3.89, 7.348, 24.156], [9.565, 3.776, 18.821], [3.894, 3.847, 24.158], [4.496, 4.606, 13.778], [5.33, 7.349, 22.628], [0.358, 7.303, 20.396], [4.219, 5.599, 22.346], [9.451, 0.375, 18.918], [1.448, 7.348, 24.101], [0.085, 3.852, 22.629], [0.332, 3.747, 20.439], [1.658, 9.247, 19.85], [9.141, 0.349, 24.15], [9.468, 9.102, 22.333], [6.405, 6.993, 14.21], [3.889, 0.343, 24.152], [1.499, 2.108, 22.145], [2.891, 0.371, 20.439], [9.16, 7.196, 16.473], [3.133, 2.13, 18.506], [4.457, 7.176, 18.496], [5.336, 3.851, 22.632], [0.609, 8.254, 14.822], [1.738, 2.1, 20.067], [0.446, 5.517, 18.542], [4.221, 2.101, 22.345], [1.495, 9.099, 22.142], [9.144, 3.85, 24.152], [5.33, 0.349, 22.626], [3.228, 5.534, 18.483], [7.017, 5.61, 20.012], [1.452, 3.851, 24.107], [8.389, 2.09, 18.513], [9.469, 5.601, 22.342], [0.42, 1.876, 18.449], [3.115, 9.097, 14.408], [5.374, 4.158, 16.334], [2.234, 3.661, 16.821], [3.227, 7.618, 16.617], [6.572, 2.68, 14.297], [7.059, 6.029, 16.171], [3.965, 2.163, 15.287], [1.056, 6.229, 16.071], [2.129, 8.03, 11.796], [4.992, 0.019, 16.827], [0.972, 4.447, 16.2], [2.029, 1.311, 16.778], [5.034, 3.369, 14.938], [8.106, 7.506, 19.87], [2.511, 10.006, 18.146], [7.66, 9.735, 18.135], [5.91, 7.723, 16.994], [5.159, 9.1, 18.905], [6.356, 9.424, 16.914], [4.935, 0.127, 14.466], [2.409, 7.819, 15.188]]}, "run_times": ["melt and quench of 2 cells with the learned potential PET-MAD, 64 runs (166 atoms): 2,355 to 5,177 s each on 4 vCPUs (AMD EPYC, Intel Xeon).", "r²SCAN relaxation, 128 runs (166 atoms): 123 to 894 s each on 16 vCPUs (AMD EPYC, Intel Xeon).", "HSE06 single point, 4 runs (166 atoms): 862 to 1,132 s each on 16 vCPUs (Intel Xeon)."]}